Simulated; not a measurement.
{"formula": "YCuO2", "space_group": "P6_3/mmc", "property": "point defect", "of": {"defect": "F on O's site"}, "method": {"name": "r²SCAN supercell at one k-point, searched from several starting structures in PBEsol, corrected for its size, and set against HSE06's band edges", "program": "VASP 6.6.1, with our DFT code for the band edges and the permittivity, and pydefect 0.10.1 for the correction", "known_error": "Twenty donors' levels were 0.15 eV from measured ones on average, but the seven deeper than 0.1 eV were 0.4 off and the worst 1.4; formation energies were 0.5 eV off for Schottky and Frenkel pairs, nearly all in halides, and a like calculation of neutral oxygen vacancies was 0.8 eV off."}, "notes": ["Charges from +1 to −1 were calculated, in a supercell of 72 atoms whose images lie 10.6 Å apart. There, at one mean-value k-point, away from Γ, VASP relaxed eight defect structures with PBEsol, and then, with r²SCAN, the best at each charge that the defect held. A relaxation stops, often at its first step in the second functional, once it is predicted to gain under 4 meV more in the first or 8 meV in the second, and that gain is counted. One that runs out of steps may have up to 50 meV left. The size correction (after Kumagai and Oba) uses a static permittivity of 7.7 to 11.6 by axis.", "F₂ and O₂ are taken as no richer than at 1000 K and 1 bar, and all else is at 0 K.", "The remaining notes are on the crystal's structure and ground state.", "r²SCAN binds monovalent Cu in oxides too weakly against divalent Cu and the metal, by about 0.1 eV for each Cu atom in our test against measurement. So it makes Cu₂O unstable against CuO and Cu, though the real one is stable.", "r²SCAN puts Cu's and Ag's filled d levels too high, so such a compound's gap is typically 0.8 to 1.5 eV too narrow, and can close."], "caution": "Some of these results are doubtful; see the notes after them.", "structure": {"cell": {"a": 3.533, "c": 11.329}, "sites": [["Y", "2a", 0, 0, 0], ["Cu", "2c", "1/3", "2/3", 0.25], ["O", "4f", "1/3", "2/3", 0.0904]], "relaxed_in": "r²SCAN", "starting_structure": "a calculated one from the Materials Project"}, "values": {"host_band_gap_eV": 3.95, "stable_charges": [1, 0, -1], "transition_levels": [{"charges": "+1/0", "above_valence_band_eV": 2.52, "below_conduction_band_eV": 1.43}, {"charges": "0/-1", "above_valence_band_eV": 2.6, "below_conduction_band_eV": 1.35}], "formation_energy_with_fermi_level_at_valence_band_top_eV": {"+1": 0.35, "0": 2.87, "-1": 5.47}, "formation_energy_with_fermi_level_in_mid_gap_eV": 2.32, "growth_for_these_energies": {"favours_the_defect": "most", "chemical_potentials_from_elements_at_0_K_eV": {"F": -3.72, "O": -1.54}, "in_equilibrium_with": ["the phases into which the crystal would decompose, in its place", "elemental Cu", "solid YOF from the Materials Project"]}, "unpaired_electrons": {"+1": 0, "0": 1, "-1": 0}, "capture_of_a_carrier": {"charge_before": 0, "captures": "hole", "zero_phonon_line_eV": 2.52, "relaxation_energy_eV": 0.96, "mean_phonon_energy_meV": 42, "huang_rhys_factor": null, "classical_barrier_to_nonradiative_capture_eV": 0.63, "emission_peak_if_radiative_eV": 1.55, "emission_width_at_300_K_eV": 0.58}}, "ground_state": {"method": "r²SCAN", "program": "our DFT code", "energy_above_hull_meV_per_atom": 20, "magnetic_order": "none"}, "notes_on_the_results": {"notes": ["Aligned by the mean electrostatic potential, HSE06's valence-band top lies 0.72 eV below r²SCAN's, and its conduction-band bottom 0.22 eV above r²SCAN's, whose gap is 3.00 eV with the supercell's settings. Unless it is said below, a deep level stays put while those edges move, so its depth changes by that edge's shift.", "At a charge of +1, it has 1 Cu at 1.88 Å and 3 Y at 2.44 Å, where O had 1 Cu at 1.81 Å and 3 Y at 2.28 Å. At a charge of 0, with one unpaired electron and 59% of the atoms' spin on three Cu, it has 3 Y at 2.32 to 2.39 Å, 1 Cu at 2.34 Å and 1 O at 2.77 Å, where O had 1 Cu at 1.81 Å, 3 Y at 2.28 Å and 1 O at 2.89 Å, and one Cu atom has moved 1.0 Å off its site. At a charge of −1, it has 3 Y at 2.29 to 2.43 Å, 1 Cu at 2.30 Å and 1 O at 2.71 Å, where O had 1 Cu at 1.81 Å, 3 Y at 2.28 Å and 1 O at 2.89 Å, and one Cu atom has moved 0.8 Å off its site.", "These energies put the crystal 20 meV per atom above its competing phases of other formulas, which is within the functional's error, so it is taken as level with them, which narrows the chemical potentials' range or fixes them.", "At a charge of 0 the defect can capture a hole from the valence-band top, which frees 2.52 eV. The atoms then move, by 8.8 amu^½ Å in mass-weighted distance, and give 0.96 eV to phonons, so the emission peaks at 1.55 eV. Of that relaxation, 0.19 eV is the correction for the cell's size, mostly for the ions' polarisation beyond it. The motion and its forces are only those within the cell. By the forces that set off that motion, the phonons' mean energy is 42 meV, and so the Huang–Rhys factor is 23. That makes the band 0.47 eV wide at half its height in the cold, and 0.58 eV at 300 K. The two states' parabolas cross 0.63 eV up, which is the classical barrier to capture without light. Any error in HSE06's gap passes into these energies. Stiff modes rule the phonons' mean energy, and far softer ones the atoms' motion, so that Huang–Rhys factor can't be trusted. The hole is taken from its band's edge, though by this method it first traps itself in this crystal, by 0.19 eV, which would lower the zero-phonon line by as much. In our tests in GaN, this method's emission peaks were 0.15 to 0.9 eV too low.", "The charge 0 is stable by only 0.04 eV, which is within this method's error, so it may not be stable at all. Only the nearest neighbours are listed, so longer bonds may be left out. HSE06 often makes so wide a gap too narrow, by a few tenths of an eV or, in the widest, by over 2 eV, so levels may lie further from one edge or both than is given, and one just inside the true gap may be missed. The edges' error also passes into the formation energies of charged states, and of those with a shallow or localised carrier."]}, "run_times": {"this_property": ["Our DFT code, r²SCAN single point (8 atoms, 98 k-points): 5 s on 4 vCPUs (Intel Xeon 6975P-C).", "Our DFT code, HSE06 single point with band energies (8 atoms, 98 k-points, bands at 2 k-points): 18 s on 16 vCPUs (AMD EPYC).", "Our DFT code, r²SCAN single point with band energies (8 atoms, 192 k-points, bands at 4 k-points): 6 s on 4 vCPUs (AMD EPYC).", "Our DFT code, r²SCAN DFPT Γ-point phonons, permittivity and Born charges with their ground state (8 atoms, 98 k-points, further k-points of its own for the field's response): 65 s on 4 vCPUs (Intel Xeon Platinum 8259CL).", "pydefect, finite-size charge corrections, 9 runs: 2 to 3 s each on 4 vCPUs (AMD EPYC), summing to 22 s.", "Its runs, timed or not, include those on the perfect crystal, and any on an element, but not those behind its hull of competing phases."]}}